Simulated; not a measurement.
{"formula": "V2RhGe", "space_group": "P2_1/m", "property": "relaxed structure and formation energy", "method": {"name": "r²SCAN", "program": "dft", "known_error": "On magnetic metals in our tests, it missed measured formation enthalpies by 0.08 eV per atom and volumes by 2% on average. Its competing phases and elements may have used any of our builds. Put on one zero, their energies agreed within 0.13 meV per atom in nine of ten, but about one magnetic run in fifty ended in another state."}, "notes": ["A learned potential took the relaxation's first steps, and DFT finished it. No distortion of lower symmetry was looked for, except any that an order of spins or orbitals brings, so the crystal may be unstable against one.", "The hull is built from a list of measured and predicted phases of these elements, in the same method. Most of those were relaxed by a learned potential and then loosely by DFT, which in a few left the potential's cell as it was.", "In our tests the cohesive energies of 22 transition metals missed by 0.4 eV per atom on average, and a compound carries its elements' errors in proportion.", "The states at the Fermi level are averaged over about 0.1 eV.", "A label such as V1 counts that element's sites, in the structure's order.", "The formation energy is relative to bcc V, fcc Rh and diamond Ge.", "Our list of phases has no other structure of this formula, so none was compared.", "r²SCAN can give a metal moments that are too large, or that the real one lacks, and can choose the wrong order."], "values": {"formation_energy_eV_per_atom": -0.439, "energy_above_hull_meV_per_atom": 49, "cohesive_energy_eV_per_atom": 5.1, "band_gap_eV": 0.0, "states_at_fermi_level_per_eV_per_atom": 0.72, "unenhanced_sommerfeld_coefficient_mJ_per_K2_per_mol_of_atoms": 1.7, "density_g_per_cm3": 8.41, "volume_Å3_per_atom": 13.69, "magnetic_order": "ferrimagnetic", "kind_of_order_is_decided_in_this_method": true, "net_moment_μB_per_formula_unit": 0.48, "dimensions_of_bonding": 3, "is_polar": false, "nearest_neighbours_Å": {"V–Ge": 2.57, "Rh–Ge": 2.58, "V–V": 2.58}, "neighbours": {"V1": "6 V (4 at 2.58 to 2.64 and 2 at 3.25 Å), 4 Rh (1 at 2.61, 2 at 2.64 and 1 at 2.70 Å) and 4 Ge (2 at 2.82, 1 at 2.88 and 1 at 2.91 Å)", "V2": "4 Ge (1 at 2.57, 2 at 2.62 and 1 at 2.73 Å), 6 V (4 at 2.58 to 2.64 and 2 at 3.28 Å) and 4 Rh (1 at 2.81, 2 at 2.84 and 1 at 2.97 Å)", "Rh": "4 Ge (1 at 2.58, 1 at 2.61 and 2 at 2.62 Å) and 8 V at 2.61 to 2.97 Å", "Ge": "8 V at 2.57 to 2.91 Å and 4 Rh (1 at 2.58, 1 at 2.61 and 2 at 2.62 Å) [anticuboctahedron]"}, "shortest_distances_of_other_pairs_Å": {"Rh–Rh": 3.39, "Ge–Ge": 3.46}, "lowest_mixture_of_other_formulas": [{"formula": "V5RhGe2", "space_group": "P-4m2", "share_of_atoms": 0.526, "formation_energy_eV_per_atom": -0.462, "structure_is_by_analogy": true}, {"formula": "VRhGe", "space_group": "Pnma", "share_of_atoms": 0.316, "formation_energy_eV_per_atom": -0.526, "structure_is_by_analogy": true}, {"formula": "V5Rh6Ge", "space_group": "Immm", "share_of_atoms": 0.158, "formation_energy_eV_per_atom": -0.492, "structure_is_from": "Alexandria"}], "energy_above_that_mixture_meV_per_atom": 49}, "structure": {"cell": {"a": 5.188, "b": 4.329, "c": 5.301, "beta": 113.08}, "sites": [["V", "2e", 0.1356, 0.25, 0.3591], ["V", "2e", 0.6354, 0.25, 0.3539], ["Rh", "2e", 0.1584, 0.25, 0.8597], ["Ge", "2e", 0.6557, 0.25, 0.8469]], "relaxed_in": "r²SCAN", "before_relaxation": {"source": "a calculated one from the Alexandria database", "space_group": "P2_1/m", "cell": {"a": 5.117, "b": 4.291, "c": 5.362, "beta": 111.56}, "sites": [["V", "2e", 0.1323, 0.25, 0.3628], ["V", "2e", 0.6343, 0.25, 0.3644], ["Rh", "2e", 0.1616, 0.25, 0.8662], ["Ge", "2e", 0.6529, 0.25, 0.8464]]}}, "run_times": {"relaxation_and_ground_state": ["The learned potential PET-OMat, first guess at the structure, which DFT may not use (8 atoms): 7 s on 4 vCPUs (Intel Xeon).", "r²SCAN single point, 2 runs (8 atoms, 96 k-points, spin-polarised): 40 to 41 s each on 4 vCPUs (AMD EPYC).", "r²SCAN single point, 14 runs (spin-polarised, light settings): from 42 s to 2.8 min (both of those: 16 atoms, 210 k-points) on 16 vCPUs (AMD EPYC), summing to 18 min.", "r²SCAN relaxation, 5 runs: from 12 s (8 atoms, 350 k-points, 8 steps) to 51 s (16 atoms, 180 k-points, spin-polarised, 10 steps) on 16 vCPUs (AMD EPYC), summing to 2.2 min.", "r²SCAN single point, 5 runs (8 atoms, light settings): from 13 s to 14 s (both of those: 420 k-points) on 4 vCPUs (AMD EPYC), summing to 68 s.", "r²SCAN single point, 25 runs: from 8 s (8 atoms, 420 k-points, spin-polarised, light settings) to 46 s (16 atoms, 224 k-points, spin-polarised, light settings) on 16 vCPUs (AMD EPYC), summing to 8.8 min.", "r²SCAN single point with band energies (8 atoms, 768 k-points, bands at 589 k-points, spin-polarised): 31 s on 16 vCPUs (AMD EPYC).", "Together these used 8.1 vCPU-hours."]}}